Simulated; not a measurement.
{"formula": "MgPdAs", "space_group": "P4/nmm", "property": "electric field gradients and quadrupole couplings", "method": {"name": "r²SCAN", "program": "dft", "known_error": "In our tests on 74 crystals, 83 quadrupole couplings of various elements lay typically 10% from the measured ones, and within 25% four times in five, though small ones can be far off."}, "notes": ["The gradients are for atoms at rest. Vzz is the tensor's principal value of largest size. A coupling is the size of eQVzz/h, for the isotope's tabulated quadrupole moment Q (Stone, IAEA, INDC(NDS)-0833, 2021)."], "caution": "Some of these results are doubtful; see the notes after them.", "values": {"sites": {"Mg": {"Vzz_1e21_V_per_m2": -1.03, "asymmetry": 0.0, "isotope": "25Mg", "quadrupole_coupling_size_MHz": 4.97, "highest_NQR_line_MHz": 1.49}, "Pd": {"Vzz_1e21_V_per_m2": null}, "As": {"Vzz_1e21_V_per_m2": -7.51, "asymmetry": 0.0, "Vzz_axis": "along c (towards a neighbouring Mg)", "isotope": "75As", "quadrupole_coupling_size_MHz": 56.5, "highest_NQR_line_MHz": 28.2}}}, "structure": {"origin_choice": 2, "cell": {"a": 4.153, "c": 6.153}, "sites": [["Mg", "2c", 0.25, 0.25, 0.306], ["Pd", "2a", 0.75, 0.25, 0], ["As", "2c", 0.25, 0.25, 0.7385]], "relaxed_in": "r²SCAN", "starting_structure": "a calculated one from the Alexandria database"}, "ground_state": {"method": "r²SCAN", "program": "dft", "energy_above_hull_meV_per_atom": 56, "magnetic_order": "none"}, "notes_on_the_results": {"notes": ["In 10²¹ V/m², Vzz comes out as +2.92 (asymmetry 0.00) at Pd. That isn't given as a value, since it's what is left of large parts that cancel, on which our codes have disagreed.", "By Löwdin's projections, As's p orbital along the axis of Vzz holds 1.49 electrons, and the two across it 1.39 each on average. These counts move charge from anions to cations, so they compare only between sites with like neighbours, and to about 0.03 electron. In our tests an imbalance of under 0.2 electron followed the gradient poorly.", "At Mg, a coarser mesh of k-points may change the gradient by up to a quarter, or by 0.04 × 10²¹ V/m² where it is small.", "The remaining notes are on the crystal's structure and ground state.", "The crystal lies 56 meV per atom above another structure of this formula, one from our own calculations in space group I4/mmm."]}, "run_times": {"this_property": ["r²SCAN single point with electric field gradients (6 atoms, 3,528 k-points): 10 s on 16 vCPUs (AMD EPYC).", "r²SCAN single point with electric field gradients (6 atoms, 1,694 k-points): 20 s on 4 vCPUs (AMD EPYC).", "r²SCAN single point (6 atoms, 810 k-points): 17 s on 4 vCPUs (AMD EPYC).", "Together these used 5.1 vCPU-minutes."]}}